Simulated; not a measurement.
{"formula": "Ba2ZnBiP", "space_group": "P2_1/m", "property": "phonon spectrum", "method": {"name": "harmonic phonons by finite displacements in r²SCAN+rVV10", "program": "The DFT code for the forces and phonopy 4.13 for the interpolation, with our own scripts for the force constants and sums", "known_error": "In our tests of r²SCAN on insulators without moments, the highest optical frequency at Γ, without any longitudinal shift, was typically 1.3% from the measured one (91 crystals) and the entropy at 298 K 1.2% (62), with nine in ten within about 6 and 4%, but one soft polar mode was 30% too low."}, "notes": ["The force constants are from frozen waves at 8 distinct wavevectors, on a superlattice that is at least 9 Å across.", "The LO–TO splitting is from Born charges and ε∞ found by perturbation theory with r²SCAN.", "The optical frequencies at Γ are without the shift of the longitudinal modes.", "On a superlattice under 10 Å across the displacements may be off by 5% or more, since it has few of the long waves on which they rest.", "The sums over the modes are given whether or not the crystal survives to each temperature, and leave out anharmonicity and thermal expansion.", "An instability between the calculated wavevectors could be missed, as could a weak one to a uniform strain.", "The Debye temperature is that of a Debye spectrum with the same mean frequency, and can lie far from the usual one, which rests on the sound waves.", "The dispersion's lines are in the reciprocal axes of the conventional cell, and run from Γ up to the wave that doubles the primitive cell. A point with * is interpolated, which is least sure for the lowest branches, and can make a real mode imaginary. At ζ = 0 the longitudinal modes have their shift for that direction. On a superlattice under 10 Å across, a low mode with * can be off by half or more, as one was in our test of HfVGe.", "Wavevectors q are in the reciprocal axes of the conventional cell.", "The vibrations are calculated without spin–orbit coupling, which can shift them with such heavy atoms.", "The remaining notes are on the crystal's structure and ground state.", "Without spin–orbit coupling, the gap in r²SCAN+rVV10 of a compound of Pb, Bi or Po can be far wider than the real one, as it is in PbTe and Bi₂Te₃.", "With spin–orbit coupling a gap in r²SCAN+rVV10 is usually too narrow, so it needn't be nearer the real one than the gap without."], "values": {"has_imaginary_modes": false, "highest_frequency_cm-1": 368, "optical_frequencies_at_gamma_cm-1": [39, 44, 50, 52, 57, 61, 65, 68, 74, 76, 77, 78, 84, 97, 99, 109, 117, 133, 134, 151, 157, 197, 198, 198, 199, 340, 351], "highest_longitudinal_frequency_at_gamma_cm-1": 368, "frequencies_at_zone_boundary_cm-1": {"q = (0, 0, 1/2)": [21, 31, 34, 35, 47, 49, 55, 57, 58, 64, 64, 72, 76, 77, 78, 89, 93, 98, 112, 116, 133, 134, 150, 157, 198, 199, 213, 215, 347, 351], "q = (1/2, 0, 0)": [26, 28, 31, 43, 46, 46, 50, 56, 63, 70, 70, 73, 77, 77, 81, 85, 98, 99, 107, 115, 133, 134, 151, 159, 194, 197, 199, 204, 360, 361], "q = (1/2, 0, 1/2)": [30, 35, 38, 42, 47, 49, 55, 58, 60, 60, 62, 76, 77, 78, 80, 85, 99, 99, 106, 112, 133, 133, 151, 157, 198, 198, 200, 207, 356, 361], "q = (1/2, 1/2, 1/2)": [39, 39, 52, 52, 56, 56, 61, 61, 72, 72, 80, 80, 80, 80, 88, 88, 104, 104, 108, 108, 143, 143, 149, 149, 180, 180, 221, 221, 341, 341], "q = (1/2, 1/2, 0)": [39, 39, 50, 50, 57, 57, 63, 63, 71, 71, 77, 77, 82, 82, 87, 87, 106, 106, 108, 108, 142, 142, 151, 151, 180, 180, 220, 220, 341, 341], "q = (0, 1/2, 0)": [49, 49, 51, 51, 54, 54, 64, 64, 71, 71, 76, 76, 84, 84, 90, 90, 101, 101, 105, 105, 142, 142, 149, 149, 180, 180, 224, 224, 344, 344], "q = (0, 1/2, 1/2)": [49, 49, 52, 52, 56, 56, 62, 62, 70, 70, 78, 78, 86, 86, 88, 88, 100, 100, 105, 105, 141, 141, 149, 149, 180, 180, 225, 225, 344, 344]}, "dispersion_cm-1": {"(ζ, 0, 0)": {"ζ = 0": [0, 0, 0, 39, 44, 50, 56, 57, 61, 65, 68, 76, 77, 78, 85, 88, 97, 99, 109, 117, 133, 134, 151, 160, 197, 198, 198, 199, 351, 368], "ζ = 1/4*": [16, 18, 32, 37, 45, 49, 51, 53, 62, 68, 71, 75, 76, 78, 82, 87, 99, 101, 103, 118, 133, 134, 152, 159, 196, 197, 199, 201, 354, 366], "ζ = 1/2": [26, 28, 31, 43, 46, 46, 50, 56, 63, 70, 70, 73, 77, 77, 81, 85, 98, 99, 107, 115, 133, 134, 151, 159, 194, 197, 199, 204, 360, 361]}, "(0, ζ, 0)": {"ζ = 0": [0, 0, 0, 39, 44, 50, 52, 57, 61, 68, 68, 74, 76, 77, 78, 85, 97, 99, 109, 117, 134, 145, 151, 157, 198, 198, 199, 225, 340, 351], "ζ = 1/4*": [34, 38, 45, 48, 49, 53, 55, 63, 63, 68, 75, 76, 83, 85, 86, 86, 95, 102, 105, 105, 139, 143, 152, 152, 186, 189, 212, 227, 341, 347], "ζ = 1/2": [49, 49, 51, 51, 54, 54, 64, 64, 71, 71, 76, 76, 84, 84, 90, 90, 101, 101, 105, 105, 142, 142, 149, 149, 180, 180, 224, 224, 344, 344]}, "(0, 0, ζ)": {"ζ = 0": [0, 0, 0, 39, 44, 50, 53, 57, 61, 65, 73, 76, 77, 78, 78, 85, 97, 103, 109, 117, 133, 134, 151, 157, 197, 198, 199, 225, 346, 351], "ζ = 1/4*": [13, 18, 26, 39, 44, 46, 56, 57, 60, 65, 70, 74, 76, 77, 78, 87, 93, 102, 110, 117, 133, 134, 151, 157, 197, 199, 203, 222, 347, 351], "ζ = 1/2": [21, 31, 34, 35, 47, 49, 55, 57, 58, 64, 64, 72, 76, 77, 78, 89, 93, 98, 112, 116, 133, 134, 150, 157, 198, 199, 213, 215, 347, 351]}}, "density_of_states": {"bin_width_cm-1": 20, "percent_of_modes": [0, 5, 19, 18, 15, 9, 4, 9, 1, 6, 4, 3, 0, 0, 0, 0, 0, 6, 0]}, "mean_frequency_cm-1": 117, "mean_frequency_by_element_cm-1": {"Ba": 79, "Zn": 133, "Bi": 66, "P": 226}, "debye_temperature_of_the_mean_frequency_K": 224, "widest_gap_cm-1": 111, "branch_groups": [{"branches": 20, "range_cm-1": [0, 119], "kinetic_energy_percent": {"Ba": 57, "Bi": 27, "Zn": 14}}, {"branches": 4, "range_cm-1": [133, 160], "kinetic_energy_percent": {"Zn": 68, "Bi": 14}}, {"branches": 4, "range_cm-1": [179, 229], "kinetic_energy_percent": {"P": 91}}, {"branches": 2, "range_cm-1": [340, 368], "kinetic_energy_percent": {"P": 77, "Zn": 23}}], "zero_point_energy_meV_per_atom": 21.7, "vibrational_free_energy_meV_per_atom": {"50 K": 20, "100 K": 12, "200 K": -17, "298 K": -58, "600 K": -228, "1000 K": -513}, "vibrational_entropy_J_per_K_mol_atoms": {"50 K": 8.9, "100 K": 20.4, "200 K": 35.3, "298 K": 44.7, "600 K": 61.8, "1000 K": 74.5}, "isochoric_heat_capacity_J_per_K_mol_atoms": {"50 K": 13.1, "100 K": 19.5, "200 K": 23.1, "298 K": 24.0, "600 K": 24.7, "1000 K": 24.9}, "isochoric_specific_heat_at_298_K_J_per_g_K": 0.207, "mean_on_site_force_constant_N_per_m": {"Ba": 59, "Zn": 87, "Bi": 66, "P": 105}, "rms_displacement_along_one_axis_at_298_K_Å": {"Ba": 0.118, "Zn": 0.122, "Bi": 0.116, "P": 0.113}, "rms_displacement_along_one_axis_at_0_K_Å": {"Ba": 0.043, "Zn": 0.05, "Bi": 0.038, "P": 0.055}, "rms_displacement_by_axis_at_298_K_Å": {"Ba": {"a": 0.133, "b": 0.107, "c": 0.113}, "Zn": {"a": 0.115, "b": 0.123, "c": 0.13}, "Bi": {"a": 0.121, "b": 0.101, "c": 0.129}, "P": {"a": 0.115, "b": 0.107, "c": 0.121}}}, "structure": {"cell": {"a": 7.794, "b": 4.65, "c": 9.96, "beta": 106.88}, "sites": [["Ba", "2e", 0.1984, 0.25, 0.3939], ["Ba", "2e", 0.2322, 0.25, 0.9691], ["Zn", "2e", 0.5236, 0.25, 0.7413], ["Bi", "2e", 0.6783, 0.25, 0.3029], ["P", "2e", 0.8261, 0.25, 0.8261]], "relaxed_in": "r²SCAN+rVV10", "starting_structure": "a calculated one from the Alexandria database"}, "ground_state": {"method": "r²SCAN+rVV10", "program": "dft", "energy_above_hull_meV_per_atom": 5, "magnetic_order": "none"}, "notes_on_the_results": {"notes": ["The zone's boundary is listed only where a wave doubles the cell. The softest mode there has 42% of its kinetic energy on Bi, 38% on Ba and 14% on Zn, and moves the atoms mostly along a."]}, "run_times": {"this_property": ["r²SCAN+rVV10 single point, 83 runs: from 11 s (10 atoms, 192 k-points) to 55 s (20 atoms, 96 k-points) on 16 vCPUs (AMD EPYC), summing to 53 min.", "r²SCAN DFPT permittivity and Born charges with their ground state (10 atoms, 120 k-points, further k-points of its own for the field's response): 2.6 min on 16 vCPUs (AMD EPYC).", "phonopy, phonon spectrum and thermal properties from given force constants (10 atoms): 3 s on 4 vCPUs (AMD EPYC).", "phonopy, phonon density of states from given force constants (10 atoms): 2 s on 4 vCPUs (AMD EPYC).", "phonopy, phonon dispersion from given force constants (10 atoms): 1 s on 4 vCPUs (AMD EPYC).", "Together these used 15 vCPU-hours."]}}